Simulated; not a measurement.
{"formula": "KCoMnCl6", "space_group": "P1", "property": "band gap", "method": {"name": "HSE06, without phonons or spin–orbit coupling", "program": "dft", "known_error": "In our tests on 44 magnetic insulators of 3d metals, HSE06 missed the measured gap, mostly an edge of absorption, by 0.7 eV on average, and was usually too wide."}, "notes": ["Whether the gap is direct is judged in the zone of the magnetic cell, which is twice as large as the crystal's primitive cell and folds its bands.", "The remaining notes are on the crystal's structure and ground state.", "r²SCAN+U+rVV10 can choose the wrong magnetic order, or give one to a crystal that really has none."], "structure": {"cell": {"a": 6.194, "b": 6.185, "c": 6.812, "alpha": 91.07, "beta": 91.62, "gamma": 117.1}, "sites": [["K", "1a", 0, 0, 0], ["Co", "1a", 0.3315, 0.6777, 0.4976], ["Mn", "1a", 0.6732, 0.3295, 0.5011], ["Cl", "1a", 0.0057, 0.622, 0.2807], ["Cl", "1a", 0.3719, 0.9932, 0.7179], ["Cl", "1a", 0.3811, 0.3603, 0.3001], ["Cl", "1a", 0.6389, 0.6195, 0.7009], ["Cl", "1a", 0.6432, -0.0007, 0.3094], ["Cl", "1a", 1.0012, 0.3638, 0.6939]], "relaxed_in": "r²SCAN+U+rVV10 (U = 2.3 eV on Co and 1.7 eV on Mn)", "starting_structure": "a calculated one from the Alexandria database"}, "values": {"band_gap_eV": 1.78, "gap_type": "direct", "least_direct_gap_eV": 1.78, "sizes_of_the_largest_moments_within_atomic_spheres_μB": {"Mn": 3.76, "Co": 2.67}}, "ground_state": {"method": "r²SCAN+U+rVV10", "program": "dft", "energy_above_hull_meV_per_atom": 42, "band_gap_eV": 0.73, "magnetic_order": "antiferromagnetic"}, "notes_on_the_results": {"notes": ["The remaining notes are on the crystal's structure and ground state.", "The crystal's structure is within 0.1 Å of space group C2."]}, "run_times": {"this_property": ["HSE06 single point with band energies (18 atoms, 18 k-points, bands at 6 k-points, spin-polarised): 2.2 min on 16 vCPUs (Intel Xeon)."]}}